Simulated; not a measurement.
{"formula": "Ag2CuMgF6", "space_group": "P2_1/c", "property": "band gap", "method": {"name": "HSE06, without phonons or spin–orbit coupling", "program": "dft", "known_error": "In our tests on 44 magnetic insulators of 3d metals, HSE06 missed the measured gap, mostly an edge of absorption, by 0.7 eV on average, and was usually too wide."}, "notes": ["Excitations within a partly filled d shell can absorb light far below this gap.", "The remaining notes are on the crystal's structure and ground state.", "r²SCAN can choose the wrong magnetic order, or give one to a crystal that really has none."], "caution": "The crystal's structure or ground state is in some doubt; see the notes after the results.", "values": {"band_gap_eV": 3.91, "gap_type": "direct", "valence_top_at": "Γ", "conduction_bottom_at": "Γ", "least_direct_gap_eV": 3.91, "sizes_of_the_largest_moments_within_atomic_spheres_μB": {"Cu": 0.84}}, "structure": {"cell": {"a": 5.639, "b": 5.658, "c": 9.414, "beta": 126.23}, "sites": [["Ag", "4e", 0.2569, 0.0283, 0.7504], ["Cu", "2a", 0, 0, 0], ["Mg", "2d", 0.5, 0, 0.5], ["F", "4e", 0.1702, 0.011, 0.2428], ["F", "4e", 0.2635, 0.7103, 0.0386], ["F", "4e", 0.3282, 0.2238, 0.0366]], "relaxed_in": "r²SCAN", "starting_structure": "a calculated one from the Alexandria database"}, "ground_state": {"method": "r²SCAN", "program": "dft", "energy_above_hull_meV_per_atom": 20, "band_gap_eV": 1.14, "magnetic_order": "antiferromagnetic", "kind_of_order_is_decided_in_this_method": false}, "notes_on_the_results": {"notes": ["The remaining notes are on the crystal's structure and ground state.", "The magnetic order is undecided, since the lowest states are too close to rank with confidence.", "The gap depends on the order: in r²SCAN and on the same k-points, another state, with a net moment of 1.0 μB per formula unit, has a gap that is 0.14 eV narrower."]}, "run_times": {"this_property": ["HSE06 single point with band energies (20 atoms, 36 k-points, bands at 7 k-points, spin-polarised): 67 s on 16 vCPUs (AMD EPYC)."]}}